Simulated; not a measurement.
{"formula": "K3La2ScSe6", "space_group": "C2/m", "property": "orbital make-up of the electronic states", "method": {"name": "r²SCAN+rVV10, with Löwdin's projections of the states", "program": "our DFT code", "known_error": "In our tests on 61 crystals, our DFT code and VASP agreed within 0.05 eV on a centre and 1 point on a share nine times in ten, but another choice of orbitals often changes a share by 10 to 60% of itself, and typically moves a centre by 0.1 eV, or by 0.3 for an early metal's d and 0.7 for a metal's p."}, "notes": ["Our DFT code projects the states on free atoms' orbitals, made orthogonal by Löwdin's method, and our own script averages over energy, so counts and shares are approximate.", "A shell's centre is the mean energy of the middle 80% of its filled states, over all its element's atoms, and its marks are the means around their 10% and 90% points. Its count includes its share of the bonds, so a formally empty shell has one too.", "Energies are from the valence-band top, and states are counted down to −12 eV, or −17 for K 3p, La 5d, Sc 3d and Se 4p. A shell may have gaps between its marks, so its centre is a mean and needn't be a level. Weight in a distant band can pull a mark far out, and the centre too.", "The shares of the highest filled and the lowest empty state are means over any states that are degenerate with them. Those within 0.3 eV can differ, since a flatter band nearby can outweigh that state.", "The rest of the states lies in shells that aren't named, such as most elements' outer s, or in no orbital, as between the atoms. Most metals' empty p shells aren't projected on, so their neighbours' counts and shares take in part of that weight.", "The d shells of La and Sc are wide enough to take in part of the neighbours' states, so their weight in the filled states can be too high.", "The f shell of La is empty in the free atom, so its count is mixed in from other states, and its weight in the filled states depends much on the projection.", "These states are calculated without spin–orbit coupling, which would split Se 4p.", "The remaining notes are on the crystal's structure and ground state.", "The gap in r²SCAN+rVV10 is typically 20 to 30% too narrow, by our tests."], "values": {"filled_shells": {"K 3p": {"electrons_per_atom": 6.0, "centre_eV": -13.0, "lower_mark_eV": -13.1, "upper_mark_eV": -12.8}, "La 5d": {"electrons_per_atom": 1.8, "centre_eV": null, "lower_mark_eV": null, "upper_mark_eV": -0.9}, "La 4f": {"electrons_per_atom": 0.2, "centre_eV": -0.76, "lower_mark_eV": -3.5, "upper_mark_eV": -0.2}, "Sc 3d": {"electrons_per_atom": 1.5, "centre_eV": null, "lower_mark_eV": null, "upper_mark_eV": -1.0}, "Se 4p": {"electrons_per_atom": 4.9, "centre_eV": -1.3, "lower_mark_eV": -2.4, "upper_mark_eV": -0.4}}, "shares_within_0.3_eV_of_the_valence_band_top_percent": {"Se 4p": 91, "La 4f": 4, "La 5d": 2, "the rest": 3}, "shares_within_0.3_eV_of_the_conduction_band_bottom_percent": {"Sc 3d": 40, "La 5d": 39, "Se 4p": 7, "La 4f": 2, "the rest": 12}, "shares_of_the_highest_filled_state_percent": {"Se 4p": 92, "La 4f": 6, "the rest": 2}, "shares_of_the_lowest_empty_state_percent": {"La 5d": 43, "Sc 3d": 37, "Se 4p": 6, "the rest": 14}}, "structure": {"cell": {"a": 7.402, "b": 12.824, "c": 7.934, "beta": 108.23}, "sites": [["K", "2a", 0, 0, 0], ["K", "4g", 0, 0.3298, 0], ["La", "4h", 0, 0.1663, 0.5], ["Sc", "2d", 0, 0.5, 0.5], ["Se", "4i", 0.2602, 0, 0.7091], ["Se", "8j", 0.225, 0.3447, 0.709]], "relaxed_in": "r²SCAN+rVV10", "starting_structure": "a calculated one from the Alexandria database"}, "ground_state": {"method": "r²SCAN+rVV10", "program": "our DFT code", "energy_above_hull_meV_per_atom": 24, "magnetic_order": "none"}, "notes_on_the_results": {"notes": ["Part of La 5d lies far down, among the s bands, which pull its lower mark down to −10.7 eV, and can pull its centre too, which comes out at −2.50 eV, so neither is given as a value.", "Part of Sc 3d lies far down, among the s bands, which pull its lower mark down to −6.6 eV, and can pull its centre too, which comes out at −1.57 eV, so neither is given as a value.", "The highest energy at which K 3p holds most of the states is −12.89 eV, and the next band begins 1.00 eV above that."]}, "run_times": {"this_property": ["Our DFT code, r²SCAN+rVV10 single point with density of states (12 atoms, 4×4×4 k-mesh, 648-point k-mesh for the density of states): 57 s on 16 vCPUs (Intel Xeon)."]}}